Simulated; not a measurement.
{"property": "adsorption energy", "adsorbate": "MoO2Cl2", "adsorbate_name": "dichlorodioxomolybdenum", "adsorbate_formula": "Cl2MoO2", "surface": "bare Pt(111)", "series": ["Adsorption of compounds of Mo on bare Pt(111), changing the ligands", "Adsorption of MoO2Cl2 on the close-packed faces of bare metals, changing the metal"], "definition": "The energy of the slab with one adsorbate, less those of the relaxed clean slab and the free adsorbate, so that a negative one means binding. It has no zero-point, thermal or spin–orbit term.", "method": "Plane-wave PAW DFT, with a dipole correction and Gaussian smearing of 0.2 eV, extrapolated to none. r²SCAN+rVV10 relaxed the slabs at a cutoff of 570 eV with a Γ-centred 3×3 mesh. rev-vdW-DF2 and vdW-DF2 each relaxed the lowest structure and its references again, with no search of its own (so a looser form may be lower in it) and with the slab scaled to its own lattice, at 510 eV (570 for vdW-DF2). The free adsorbate is in a box, at Γ with 0.01 eV of smearing. The DFT code's cutoffs are the middle of a smooth edge, and its single points have its search for lower electronic states. The slab's runs have no spin, and that with the adsorbate was tested for a magnetic state.", "slab": "The slab was cut from the bulk crystal, with 4 atomic layers. The lowest 2 are held at the bulk's places. Its cell has 64 Pt, and one adsorbate on one side, which is 0.94 per nm².", "search": "The learned potential PET-MAD with D3 and another learned potential proposed poses from 208 starts and 48 further moves. DFT took a few steps in 10 trials, and went on to relax 5. The search was for the whole molecule, and didn't look for its reactions, whose products may lie much lower. Starts were put in contact, so a barrier may lie between the gas and a structure here.", "known_errors": "Against 16 measured energies of NH₃ and small organic molecules on Cu, Ag, Au and Pt, r²SCAN+rVV10 failed our check. It missed them by 0.22 eV on average (31% of their mean), always binding too strongly, and changes between like cases by 0.22 eV (42%). The other methods' errors in the energies were 11% in rev-vdW-DF2, 34% in vdW-DF2 and 55% in RPBE (4 cases). None of those adsorbates had Cl or Mo. Against the RPA on its own structures, on Cu, Ru, Mo and TiN, r²SCAN+rVV10 bound molecules more strongly by 0.42 eV on average (44%, in 38 cases), and atoms and radicals by 0.45 eV (12%, in 17). rev-vdW-DF2 did so by 21% and 13%. In 70 random cases, two searches that were at least as thorough as this one differed by over 0.05 eV in five (by up to 1.2 eV, or about 50%), and in a sixth only one of them found a minimum with the molecule whole. So a lower structure is missed in a few per cent or more. In 25 cases, 1.3 to 2 times the area moved the energy by 0.02 eV on average (1%), and 0.19 at most. On ten metallic faces two more held layers moved CO's and O's energies by 0.06 eV on average (2%), and by 0.13 at most.", "notes": ["The energies here count from the unsheared slab, with the crystal's own stacking."], "doubts": ["Some of these results are doubtful; see the notes after them."], "adsorption_energy_eV": {"r²SCAN+rVV10": -1.71, "rev-vdW-DF2": -1.28, "vdW-DF2": -0.68}, "agreement": "The 3 functionals agree on the sign. They span 1.03 eV, or 60% of r²SCAN+rVV10's value.", "in_r²SCAN+rVV10": {"geometry": {"about": "A bond here is a distance within 0.4 Å of the sum of two covalent radii, or 0.3 Å with H.", "binding": "Its Mo is bonded to 2 Pt of the surface; 2 of its Cl are each bonded to 1 Pt of the surface; 1 of its O is bonded to 1 Pt of the surface.", "bonds_to_the_surface": {"adsorbate Mo (which had bonds to 2 Cl and 2 O) to surface Pt": {"ang": [2.48, 3.0], "bond_index_ICOBI": [0.73, 0.14]}, "adsorbate Cl (which had bonds to 1 Mo) to surface Pt": {"ang": [2.33, 2.53], "bond_index_ICOBI": [0.4, 0.2]}, "adsorbate O (which had bonds to 1 Mo) to surface Pt": {"ang": [2.09], "bond_index_ICOBI": [0.3]}}, "height_of_its_lowest_O_over_the_outermost_Pt_ang": 2.1, "its_most_changed_bonds_free_and_adsorbed_ang": {"Mo–Cl": [[2.249, 2.732], [2.249, 2.368]], "Mo–O": [[1.675, 1.769], [1.675, 1.676]]}, "largest_move_in_the_slab_but_for_H_ang": {"Pt": 0.13}, "shortest_distance_to_its_periodic_images_ang": 7.55}, "parts_of_the_energy_eV": {"straining_the_slab": 0.24, "straining_the_adsorbate": 3.33, "joining_the_two_in_those_shapes": -5.28}, "rVV10's_term_within_the_whole_eV": -0.69, "bader_charges_e": {"net_on_the_adsorbate's_atoms": -0.21, "at_its_closest_bonds_before_and_after": {"adsorbate O (which had bonds to 1 Mo)": [-0.75, -0.84], "adsorbate Mo (which had bonds to 2 Cl and 2 O)": [2.46, 2.24], "adsorbate Cl (which had bonds to 1 Mo)": [-0.48, -0.43], "surface Pt": [-0.05, -0.27]}}, "dipole_of_the_free_adsorbate_debye": 1.22, "work_function_clean_and_covered_eV": [5.82, 6.0], "d_band_centre_of_the_clean_site_from_the_fermi_level_eV": {"Pt": -2.36}, "vibrations": {"about": "Harmonic and unscaled. The slab is fixed but for atoms bonded to the adsorbate (unless 6.5 or more times as heavy as their partner), so some modes are partly the slab's. The zero-point change is with all of it fixed. The adsorbed list has only modes with over 12% of their kinetic energy on the adsorbate. Modes against the surface are rough, and those under 100 cm⁻¹ aren't listed.", "free_per_cm": [1036, 1007, 458, 440, 344, 240, 207, 177, 117], "adsorbed_per_cm": [1000, 765, 385, 335, 292, 253, 220, 204, 166, 145, 133, 124, 117, 107, 105], "change_of_zero_point_energy_on_adsorption_eV": 0.01}, "other_relaxed_structures": [{"binding": "Its Mo is bonded to 1 Pt of the surface; 2 of its Cl are each bonded to 1 Pt of the surface; 1 of its O is bonded to 1 Pt of the surface.", "closest_bonds": ["adsorbate Mo (which had bonds to 2 Cl and 2 O) to surface Pt, 2.50 Å", "adsorbate Cl (which had bonds to 1 Mo) to surface Pt, 2.37 Å"], "energy_from_the_same_zero_eV": -1.59}, {"binding": "Its Mo is bonded to 1 Pt of the surface; 2 of its Cl are each bonded to 1 Pt of the surface.", "closest_bonds": ["adsorbate Mo (which had bonds to 2 Cl and 2 O) to surface Pt, 2.54 Å", "adsorbate Cl (which had bonds to 1 Mo) to surface Pt, 2.38 Å"], "energy_from_the_same_zero_eV": -1.53}, {"binding": "It is split into ClMoO2 (bonded to the surface's Pt) and Cl (bonded to the surface's Pt). Within the adsorbate 1 Mo–Cl bond opened.", "energy_from_the_same_zero_eV": -1.69}], "structure": {"about": "In Å, from the slab's nearest atom, with z along the outward normal.", "cell_ang": [[11.102, 0.0, 0.0], [-5.551, 9.615, 0.0], [0.0, 0.0, 28.0]], "adsorbate": ["Mo -1.53 -1.42 2.25", "O -1.20 -2.44 3.54", "O -0.09 -0.42 2.05", "Cl -2.97 0.44 2.52", "Cl -3.98 -2.63 2.32"], "nearest_atoms_of_the_slab": ["Pt 0.00 0.00 0.00", "Pt -4.29 -2.47 0.01", "Pt -1.45 -2.52 0.03", "Pt -2.91 0.02 0.02", "Pt 1.33 -2.47 -0.08", "Pt -2.85 -4.89 -0.07", "Pt -4.27 2.40 -0.08", "Pt 2.73 -0.04 -0.06", "Pt -1.47 2.41 -0.08", "Pt -5.65 -4.87 -0.07", "Pt -5.68 -0.01 -0.08", "Pt 1.32 2.39 -0.06", "Pt -7.05 -2.45 -0.06"]}}, "as_the_other_functionals_relaxed_it": {"rev-vdW-DF2": {"lattice_longer_by_percent": 0.7, "bond_from_its_Mo_to_Pt_ang": 2.5}, "vdW-DF2": {"lattice_longer_by_percent": 4.9, "binding": "Its Mo is bonded to 2 Pt of the surface; 1 of its Cl is bonded to 1 Pt of the surface; 1 of its O is bonded to 1 Pt of the surface.", "bond_from_its_Mo_to_Pt_ang": 2.63}}, "orbital_levels_from_the_vacuum_eV": {"about": "An empty level within 1.2 eV of the vacuum is left out.", "r²SCAN+rVV10": {"free_adsorbate": {"highest_filled": -8.68, "lowest_empty": -4.51}}}, "notes_on_the_results": {"doubts": ["In r²SCAN+rVV10, the DFT code gave the warning unconfirmed_nonmagnetic_state for the slab with the adsorbate.", "It counts as whole, but has 1 Mo–Cl bond stretched by over 18%, and so has gone part of the way to a reaction."]}, "runs_below": "They are those on the slab with its adsorbate, and any that ran out of memory. The references' had like inputs, and are left out with their warnings. The first steps were stopped after six on purpose, which the DFT code can call a failure.", "run_times": ["relaxations with a learned potential, and not DFT (69 atoms): 19 s on one shared H100.", "search for poses with the learned potential PET-MAD-S 1.6.0 and D3 (69 atoms): 888 s on 16 vCPUs (AMD EPYC).", "r²SCAN+rVV10 first steps from several poses in the DFT code, 3 runs (69 atoms): 625 to 2,687 s each on 8 vCPUs (AMD EPYC).", "r²SCAN+rVV10 relaxation, 3 runs (69 atoms): 320 to 596 s each on 8 vCPUs (AMD EPYC).", "r²SCAN+rVV10 forces at displaced structures, for vibrations, in the DFT code (69 atoms): 11,817 s on 8 vCPUs (AMD EPYC).", "r²SCAN+rVV10 single point (69 atoms): 4,000 s on 16 vCPUs (AMD EPYC).", "r²SCAN+rVV10 single point, 4 runs (69 atoms): 549 to 928 s each on 8 vCPUs (AMD EPYC).", "rev-vdW-DF2 relaxation (69 atoms): 367 s on 8 vCPUs (AMD EPYC).", "rev-vdW-DF2 single point (69 atoms): 153 s on 8 vCPUs (AMD EPYC).", "vdW-DF2 relaxation (69 atoms): 658 s on 8 vCPUs (AMD EPYC).", "vdW-DF2 single point (69 atoms): 131 s on 16 vCPUs (AMD EPYC)."]}